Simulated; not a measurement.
{"formula": "NiMnSe4", "space_group": "P2/m", "property": "orbital make-up of the electronic states", "method": {"name": "r²SCAN+rVV10, with Löwdin's projections of the states", "program": "our DFT code", "known_error": "In our tests on 61 crystals, our DFT code and VASP agreed within 0.05 eV on a centre and 1 point on a share nine times in ten, but another choice of orbitals often changes a share by 10 to 60% of itself, and typically moves a centre by 0.1 eV, or by 0.3 for an early metal's d and 0.7 for a metal's p."}, "notes": ["Our DFT code projects the states on free atoms' orbitals, made orthogonal by Löwdin's method, and our own script averages over energy, so counts and shares are approximate.", "A shell's centre is the mean energy of the middle 80% of its filled states, over all its element's atoms, and its marks are the means around their 10% and 90% points. Its count includes its share of the bonds, so a formally empty shell has one too.", "Energies are from the Fermi level, and states are counted down to −12 eV, or −17 for Se 4p. A shell may have gaps between its marks, so its centre is a mean and needn't be a level. Weight in a distant band can pull a mark far out, and the centre too.", "Densities of states are of both spins, and are converged to about 5%, except beside narrow peaks and in dips. Those at the Fermi level are averaged over about 0.1 eV, so beside a steep edge they take in its tail.", "The rest of the states lies in shells that aren't named, such as most elements' outer s, or in no orbital, as between the atoms. Most metals' empty p shells aren't projected on, so their neighbours' counts and shares take in part of that weight.", "These states are calculated without spin–orbit coupling, which would split Se 4p.", "The remaining notes are on the crystal's structure and ground state.", "Without a U, r²SCAN+rVV10 can turn an insulating sulfide or selenide with moments into a metal, as r²SCAN did GaV₄S₈ in our tests, though most such metals had no gap in HSE06 either.", "r²SCAN+rVV10 can give a metal moments that are too large, or that the real one lacks, and can choose the wrong order."], "structure": {"cell": {"a": 6.062, "b": 3.52, "c": 6.061, "beta": 109.63}, "sites": [["Ni", "1a", 0, 0, 0], ["Mn", "1e", 0.5, 0.5, 0], ["Se", "2m", 0.2478, 0, 0.7624], ["Se", "2n", 0.2355, 0.5, 0.2291]], "relaxed_in": "r²SCAN+rVV10", "starting_structure": "a calculated one from the Alexandria database"}, "values": {"filled_shells": {"Ni 3d": {"electrons_per_atom": 8.6, "centre_eV": -2.9, "lower_mark_eV": -4.4, "upper_mark_eV": -1.7}, "Mn 3d": {"electrons_per_atom": 5.3, "centre_eV": -3.57, "lower_mark_eV": -5.1, "upper_mark_eV": -2.0}, "Se 4p": {"electrons_per_atom": 4.4, "centre_eV": -3.37, "lower_mark_eV": -5.6, "upper_mark_eV": -1.0}}, "states_at_the_fermi_level_per_eV_per_atom": 0.33, "mean_states_per_eV_per_atom_in_ranges_from_the_fermi_level": {"−1.5 to 0 eV": 0.43, "−0.3 to 0 eV": 0.29, "0 to 0.3 eV": 0.41, "0 to 1.5 eV": 0.71}, "shares_at_the_fermi_level_percent": {"Se 4p": 68, "Ni 3d": 23, "Mn 3d": 6, "the rest": 4}, "states_at_the_fermi_level_per_eV_per_atom_of_its_element": {"Ni 3d": 0.46, "Mn 3d": 0.11, "Se 4p": 0.34}}, "ground_state": {"method": "r²SCAN+rVV10", "program": "our DFT code", "energy_above_hull_meV_per_atom": 42, "magnetic_order": "antiferromagnetic"}, "notes_on_the_results": {"notes": ["Within 1.5 eV of the Fermi level the density of states, per eV and atom and averaged over about 0.1 eV, is highest (0.99) at +0.90 eV. Within 1.5 eV of the Fermi level it is lowest (0.26) at −0.30 eV."]}, "run_times": {"this_property": ["Our DFT code, r²SCAN+rVV10 single point with density of states (12 atoms, 180 k-points, 1,254-point k-mesh for the density of states, spin-polarised): 76 s on 16 vCPUs (AMD EPYC)."]}}